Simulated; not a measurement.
{"formula": "KPuO2(CO3)", "space_group": "P6_3/mmc", "property": "infrared spectrum", "method": {"name": "r²SCAN, from the harmonic vibrations at Γ and the Born charges, with those charges from Berry phases, and with the electronic permittivity in HSE06", "program": "dft", "known_error": "In our tests of r²SCAN on 200 measured infrared and Raman lines of 41 crystals, half of the frequencies were within 1.6% and nine in ten within 7%, soft ones worst, but no intensity was compared with a measurement; none of those tests was on a magnet."}, "notes": ["In our tests HSE06's electronic permittivity was 5% below the measured one in MnO, and 7 to 25% below PBEsol+U's in four oxides.", "Only a few kinds of bond are examined in naming a mode's motion, so it may also stretch others.", "The magnetic order has less symmetry than the atoms, and the modes are averaged over its domains, so any splitting that it causes is left out.", "The lines are at their harmonic, transverse frequencies. Stability away from Γ wasn't calculated. Intensities are areas, averaged over directions and for a mole of the formula as it's written. A relative one has the largest as 100, and is null where symmetry forbids the line. Brackets give the direction of the field that is absorbed. Only the main shares of the kinetic energy are given.", "The values leave out spin–orbit coupling.", "The remaining notes are on the crystal's structure and ground state.", "A partly filled 5f shell has several states in r²SCAN, and a calculation can end in one that is up to 0.1 eV per atom above the lowest, with another gap and another ranking of the magnetic orders.", "r²SCAN puts the filled 5f levels of plutonium too high and the empty ones too low, so the real gap may be much wider than r²SCAN's, as it was by 1.5 to 2 eV in our tests of three dioxides.", "With spin–orbit coupling a gap in r²SCAN is usually too narrow, so it needn't be nearer the real one than the gap without.", "r²SCAN can choose the wrong magnetic order, or give one to a crystal that really has none."], "caution": "The crystal's structure or ground state is in some doubt; see the notes after the results.", "values": {"infrared_active_lines": 9, "strongest_line_cm-1": 1480, "its_intensity_km_per_mol": 2259, "total_intensity_km_per_mol": 4131, "highest_polar_longitudinal_frequency_cm-1": 1543, "lines": [{"frequency_cm-1": 48, "symmetry": "E2g", "relative_intensity": null, "raman_active": true, "kinetic_energy": "Pu 75%, O 21%"}, {"frequency_cm-1": 51, "symmetry": "B1g", "relative_intensity": null, "raman_active": false, "kinetic_energy": "Pu 77%, O 21%"}, {"frequency_cm-1": 96, "symmetry": "E2u", "relative_intensity": null, "raman_active": false, "kinetic_energy": "K 100%"}, {"frequency_cm-1": 103, "symmetry": "E1u (⊥ c)", "relative_intensity": 3, "raman_active": false, "kinetic_energy": "K 89%"}, {"frequency_cm-1": 124, "symmetry": "A2u (∥ c)", "relative_intensity": 2, "raman_active": false, "kinetic_energy": "K 88%"}, {"frequency_cm-1": 145, "symmetry": "B2u", "relative_intensity": null, "raman_active": false, "kinetic_energy": "K 100%"}, {"frequency_cm-1": 160, "symmetry": "A2u (∥ c)", "relative_intensity": 0, "raman_active": false, "kinetic_energy": "O 63%, C 18%, Pu 18%", "motion": "shifts CO₃ groups"}, {"frequency_cm-1": 164, "symmetry": "B1g", "relative_intensity": null, "raman_active": false, "kinetic_energy": "O 69%, C 20%", "motion": "shifts CO₃ groups"}, {"frequency_cm-1": 175, "symmetry": "E2u", "relative_intensity": null, "raman_active": false, "kinetic_energy": "O 100%"}, {"frequency_cm-1": 189, "symmetry": "E1g", "relative_intensity": null, "raman_active": true, "kinetic_energy": "O 100%", "motion": "turns CO₃ groups"}, {"frequency_cm-1": 198, "symmetry": "E2u", "relative_intensity": null, "raman_active": false, "kinetic_energy": "O 100%", "motion": "turns CO₃ groups"}, {"frequency_cm-1": 214, "symmetry": "E1g", "relative_intensity": null, "raman_active": true, "kinetic_energy": "O 100%"}, {"frequency_cm-1": 228, "symmetry": "E1u (⊥ c)", "relative_intensity": 12, "raman_active": false, "kinetic_energy": "O 75%, C 15%", "motion": "shifts CO₃ groups"}, {"frequency_cm-1": 228, "symmetry": "E2g", "relative_intensity": null, "raman_active": true, "kinetic_energy": "O 73%, C 16%", "motion": "shifts CO₃ groups"}, {"frequency_cm-1": 274, "symmetry": "A2g", "relative_intensity": null, "raman_active": false, "kinetic_energy": "O 100%", "motion": "turns CO₃ groups"}, {"frequency_cm-1": 274, "symmetry": "B1u", "relative_intensity": null, "raman_active": false, "kinetic_energy": "O 100%", "motion": "turns CO₃ groups"}, {"frequency_cm-1": 286, "symmetry": "E1u (⊥ c)", "relative_intensity": 11, "raman_active": false, "kinetic_energy": "O 83%, Pu 17%"}, {"frequency_cm-1": 301, "symmetry": "E2g", "relative_intensity": null, "raman_active": true, "kinetic_energy": "O 87%"}, {"frequency_cm-1": 714, "symmetry": "E1u (⊥ c)", "relative_intensity": 9, "raman_active": false, "kinetic_energy": "O 93%", "motion": "bends CO₃ groups"}, {"frequency_cm-1": 714, "symmetry": "E2g", "relative_intensity": null, "raman_active": true, "kinetic_energy": "O 93%", "motion": "bends CO₃ groups"}, {"frequency_cm-1": 774, "symmetry": "A1g", "relative_intensity": null, "raman_active": true, "kinetic_energy": "O 100%", "motion": "stretches Pu–O"}, {"frequency_cm-1": 786, "symmetry": "B2u", "relative_intensity": null, "raman_active": false, "kinetic_energy": "O 100%", "motion": "stretches Pu–O"}, {"frequency_cm-1": 808, "symmetry": "A2u (∥ c)", "relative_intensity": 45, "raman_active": false, "kinetic_energy": "O 84%", "motion": "stretches Pu–O"}, {"frequency_cm-1": 822, "symmetry": "B1g", "relative_intensity": null, "raman_active": false, "kinetic_energy": "C 66%, O 33%", "motion": "bends CO₃ groups"}, {"frequency_cm-1": 833, "symmetry": "A2u (∥ c)", "relative_intensity": 0, "raman_active": false, "kinetic_energy": "C 73%, O 26%", "motion": "bends CO₃ groups"}, {"frequency_cm-1": 892, "symmetry": "B1g", "relative_intensity": null, "raman_active": false, "kinetic_energy": "O 78%", "motion": "stretches Pu–O"}, {"frequency_cm-1": 1087, "symmetry": "B2u", "relative_intensity": null, "raman_active": false, "kinetic_energy": "O 100%", "motion": "stretches C–O symmetrically"}, {"frequency_cm-1": 1087, "symmetry": "A1g", "relative_intensity": null, "raman_active": true, "kinetic_energy": "O 100%", "motion": "stretches C–O symmetrically"}, {"frequency_cm-1": 1480, "symmetry": "E1u (⊥ c)", "relative_intensity": 100, "raman_active": false, "kinetic_energy": "C 74%, O 26%", "motion": "stretches C–O antisymmetrically"}, {"frequency_cm-1": 1481, "symmetry": "E2g", "relative_intensity": null, "raman_active": true, "kinetic_energy": "C 74%, O 26%", "motion": "stretches C–O antisymmetrically"}]}, "structure": {"cell": {"a": 5.093, "c": 9.94}, "sites": [["K", "2a", 0, 0, 0], ["Pu", "2c", "1/3", "2/3", 0.25], ["C", "2d", "1/3", "2/3", 0.75], ["O", "4f", "1/3", "2/3", 0.0692], ["O", "6h", 0.8122, 0.6244, 0.25]], "relaxed_in": "r²SCAN", "starting_structure": "a measured one from the Crystallography Open Database"}, "ground_state": {"method": "r²SCAN", "program": "dft", "energy_above_hull_meV_per_atom": 0, "magnetic_order": "antiferromagnetic"}, "notes_on_the_results": {"notes": ["By symmetry, the optical modes are 2A1g + 2E1g + 5E2g, seen in Raman spectra alone; 4A2u + 5E1u, seen in infrared spectra alone; and A2g + 4B1g + B1u + 3B2u + 3E2u, seen in neither.", "The Born charges, as means over directions and each element's atoms, are 1.27 for K, 3.74 for Pu, 2.09 for C and −1.42 for O. A line's dipole needn't follow from the mean Born charges, since their principal values run from 3.11 to 5.00 for Pu, from 0.54 to 2.86 for C and from −2.67 to −0.51 for O.", "The remaining notes are on the crystal's structure and ground state.", "The ground state's moments on plutonium are the spins alone, without the orbital moments that spin–orbit coupling brings. The real moments on plutonium, and their order, may be quite different, or they may vanish."]}, "run_times": {"this_property": ["r²SCAN finite-difference Γ-point phonons with their ground state (32 atoms, 32 k-points, spin-polarised): 35 min on 16 vCPUs (AMD EPYC).", "r²SCAN single point with Berry-phase polarisation, 20 runs (32 atoms, 72 k-points, spin-polarised): 95 s to 4.7 min each on 16 vCPUs, summing to 68 min.", "HSE06 single point (32 atoms, 12 k-points, spin-polarised): 4.6 min on 16 vCPUs (AMD EPYC).", "HSE06 DFPT permittivity and Born charges with their ground state (32 atoms, 12 k-points, spin-polarised): 30 min on 32 vCPUs (Intel Xeon).", "Together these used 45 vCPU-hours."]}}